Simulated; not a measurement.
{"formula": "BaZnO2", "space_group": "P3_121", "property": "point defect", "of": {"defect": "Ba on Zn's site"}, "method": {"name": "r²SCAN supercell at one k-point, searched from several starting structures in PBEsol, relaxed in VASP, given its energies by single points in our DFT code, corrected for its size, and set against HSE06's band edges", "program": "VASP 6.6.1 for the supercells' structures, with our DFT code for their energies, our DFT code for the band edges and the permittivity, and pydefect 0.10.1 for the correction", "known_error": "This sort of defect wasn't checked systematically, but donors' levels deeper than 0.1 eV were 0.4 eV from measured ones on average, and anion vacancies' 0.6 eV; formation energies were 0.5 eV off for Schottky and Frenkel pairs, nearly all in halides, and a like calculation of neutral oxygen vacancies was 0.8 eV off. All those tests but the oxygen vacancies' had VASP's energies for the supercells, and not our DFT code's. The cells weren't relaxed again in our DFT code, which would usually change the energies only slightly. A capture's relaxation and emission peak are more sensitive to that."}, "notes": ["Charges from +4 to −2 were calculated, in a supercell of 72 atoms whose images lie 10.2 Å apart. There, at one mean-value k-point, away from Γ, VASP relaxed 20 defect structures with PBEsol, and then, with r²SCAN, the best at each charge that the defect held. A relaxation stops, often at its first step in the second functional, once it is predicted to gain under 4 meV more in the first or 8 meV in the second, and that gain is counted. One that runs out of steps may have up to 50 meV left. The size correction (after Kumagai and Oba) uses a static permittivity of 13.2 to 14.4 by axis.", "O₂ is taken as no richer than at 1000 K and 1 bar, and all else is at 0 K.", "An electron that might trap itself beside it wasn't sought. Only the nearest neighbours are listed, so longer bonds may be left out. HSE06 often makes so wide a gap too narrow, by a few tenths of an eV or, in the widest, by over 2 eV, so levels may lie further from one edge or both than is given, and one just inside the true gap may be missed. The edges' error also passes into the formation energies of charged states, and of those with a shallow or localised carrier.", "The remaining notes are on the crystal's structure and ground state.", "The gap in r²SCAN is typically 20 to 30% too narrow, by our tests."], "caution": "Some of these results are doubtful; see the notes after them.", "values": {"host_band_gap_eV": 3.94, "stable_charges": null, "transition_levels": [{"charges": "+1/0", "above_valence_band_eV": 0.98, "below_conduction_band_eV": 2.96}], "formation_energy_with_fermi_level_at_valence_band_top_eV": {"+2": null, "+1": 1.4, "0": 2.38}, "formation_energy_with_fermi_level_in_mid_gap_eV": 2.38, "growth_for_these_energies": {"favours_the_defect": "most", "chemical_potentials_from_elements_at_0_K_eV": {"Ba": -4.59, "Zn": -2.26}, "in_equilibrium_with": ["solid Ba₂ZnO₃ from the Materials Project"]}, "opposite_growth": {"chemical_potentials_from_elements_at_0_K_eV": {"Ba": -2.54, "Zn": -0.04}, "in_equilibrium_with": ["solid ZnO from the Materials Project"], "adds_to_formation_energy_eV": 0.18}, "unpaired_electrons": {"+1": 1, "0": 0}, "capture_of_a_carrier": {"charge_before": 1, "captures": "electron", "zero_phonon_line_eV": 2.96, "relaxation_energy_eV": 0.82, "mean_phonon_energy_meV": 32, "huang_rhys_factor": null, "classical_barrier_to_nonradiative_capture_eV": 1.39, "emission_peak_if_radiative_eV": 2.14, "emission_width_at_300_K_eV": 0.52}}, "structure": {"cell": {"a": 5.88, "c": 6.729}, "sites": [["Ba", "3a", 0.3458, 0, "1/3"], ["Zn", "3b", 0.4162, 0, "5/6"], ["O", "6c", 0.1269, 0.7035, 0.9592]], "relaxed_in": "r²SCAN", "starting_structure": "a measured one from the Crystallography Open Database"}, "ground_state": {"method": "r²SCAN", "program": "our DFT code", "energy_above_hull_meV_per_atom": 0, "magnetic_order": "none"}, "notes_on_the_results": {"notes": ["Aligned by the mean electrostatic potential, HSE06's valence-band top lies 0.83 eV below r²SCAN's, and its conduction-band bottom 0.29 eV above r²SCAN's, whose gap is 2.82 eV with the supercell's settings. Unless it is said below, a deep level stays put while those edges move, so its depth changes by that edge's shift.", "The formation energies and levels are from single points in our DFT code with r²SCAN, at the same k-point, on the structures that VASP relaxed: the perfect cell's and the defect's at charges of +2, +1 and 0, and also as the trapped hole distorts it. The elements' energies are our DFT code's too, as the chemical potentials are. The structures, the spins, the orbitals that decide which states count and the relaxation that follows a capture are VASP's. So are r²SCAN's own gap and band edges above.", "At a charge of 0, it has 3 O at 2.35 to 2.63 Å, where Zn had 4 O at 1.92 to 2.02 Å, and lies 1.5 Å off the site. At a charge of +1, with one unpaired electron and 51% of the atoms' spin on two O, it has 4 O at 2.31 to 2.58 Å, where Zn had 4 O at 1.92 to 2.02 Å, and lies 0.8 Å off the site.", "At a charge of +2 it or the atoms near it can rearrange, but the best such structure that was found didn't come out stable: it has 4 O at 2.37 to 2.63 Å, where Zn had 4 O at 1.92 to 2.02 Å, and lies 1.5 Å off the site, and one O atom has moved 1.3 Å off its site.", "At a charge of +1 the defect can capture an electron from the conduction-band bottom, which frees 2.96 eV. The atoms then move, by 12.1 amu^½ Å in mass-weighted distance, and give 0.82 eV to phonons, so the emission peaks at 2.14 eV. Of that relaxation, 0.27 eV is the correction for the cell's size, mostly for the ions' polarisation beyond it. The motion and its forces are only those within the cell. By the forces that set off that motion, the phonons' mean energy is 32 meV, and so the Huang–Rhys factor is 25. That makes the band 0.38 eV wide at half its height in the cold, and 0.52 eV at 300 K. The two states' parabolas cross 1.4 eV up, which is the classical barrier to capture without light. Any error in HSE06's gap passes into these energies. Stiff modes rule the phonons' mean energy, and far softer ones the atoms' motion, so that Huang–Rhys factor can't be trusted. In our tests in GaN, this method's emission peaks were 0.15 to 0.9 eV too low.", "With two or more holes, this defect may have a lower structure than the search found, since the atoms around it can then bond or move in more ways than were tried. So the values that this is likeliest to change aren't given, and the others are for the structures that were found."]}, "run_times": {"this_property": ["Our DFT code, r²SCAN single point, 6 runs: from 11 s (12 atoms, 4×4×4 k-mesh) to 86 s (72 atoms, 1 k-point, spin-polarised, charged cell) on 4 vCPUs (Intel Xeon), summing to 4.5 min.", "Our DFT code, HSE06 single point with band energies (12 atoms, 4×4×4 k-mesh, bands at 1 k-point): 26 s on 16 vCPUs (AMD EPYC).", "Our DFT code, r²SCAN single point with band energies, 2 runs (12 atoms, 5×5×5 k-mesh): 8 s (bands at 4 k-points) and 26 s (bands at 16 k-points) on 4 vCPUs.", "Our DFT code, r²SCAN DFPT Γ-point phonons, permittivity and Born charges with their ground state (12 atoms, 100 k-points, 100-point k-mesh for the density and further k-points of its own for the field's response): 86 s on 4 vCPUs (AMD EPYC 9R45).", "pydefect, finite-size charge corrections, 27 runs: 2 to 6 s each on 4 vCPUs, summing to 73 s.", "Its runs, timed or not, include those on the perfect crystal, and any on an element, but not those behind its hull of competing phases."]}}